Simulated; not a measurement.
{"formula": "Fr4AuI3", "space_group": "Cmmm", "property": "Mössbauer parameters", "of": {"nucleus": "197Au"}, "method": {"name": "r²SCAN+rVV10", "program": "dft", "known_error": "Those of linear gold(I) were 11 to 38% too small, and those of square-planar gold(III) up to 1.9 mm/s off, most of all where the measured one is near zero."}, "notes": ["Spin–orbit coupling is left out, which can move the gradients at and beside Au and I. In our tests it moved some heavy elements' by next to nothing, and Bi's in Bi₂Se₃ by over half.", "Where the asymmetry is near 1, the signs and Vzz's axis say little.", "The line was fitted to shifts from −1.47 to +2.45 mm/s, so one outside that range may be further off.", "The remaining notes are on the crystal's structure and ground state.", "Nearly all the compounds of Fr from which the hull is built are copies of like elements' compounds, so a missing competing phase is likelier than usual.", "In our tests on compounds of Rh, Ir, Pd, Pt or Au with oxygen or a halogen, the gap in r²SCAN+rVV10 was typically 30 to 50% narrower than HSE06's, which may itself be too wide."], "values": {"sites": {"Au": {"isomer_shift_mm_per_s": null, "quadrupole_splitting_mm_per_s": -0.06, "Vzz_1e21_V_per_m2": -0.55, "asymmetry": 0.86, "Vzz_axis": "along a"}}}, "structure": {"cell": {"a": 10.886, "b": 15.369, "c": 5.429}, "sites": [["Fr", "4g", 0.2632, 0, 0], ["Fr", "4j", 0, 0.2576, 0.5], ["Au", "2c", 0.5, 0, 0.5], ["I", "2d", 0, 0, 0.5], ["I", "4e", 0.25, 0.25, 0]], "relaxed_in": "r²SCAN+rVV10", "starting_structure": "a guess, made by putting other elements into another crystal's structure, with its cell estimated from like compounds, by learned potentials and a fit to DFT's volumes"}, "ground_state": {"method": "r²SCAN+rVV10", "program": "dft", "energy_above_hull_meV_per_atom": 79, "magnetic_order": "none"}, "notes_on_the_results": {"notes": ["The parameters are for atoms at rest. Velocities are for the γ ray of 77.3 keV. The splitting has the sign of eQVzz, for the ground level's tabulated quadrupole moment Q of +547 mb (Stone, IAEA, INDC(NDS)-0833, 2021).", "At Au the isomer shift comes out as +8.24 mm/s.", "By Löwdin's projections in the DFT code, Au's d orbitals hold 9.96 electrons, and dxy + dx²−y² − (dxz + dyz)/2 − dz² is 0.00, with z along the axis of Vzz. These counts move charge from anions to cations, so they compare only between sites with like neighbours, and to about 0.03 electron. A positive imbalance makes Vzz more positive, but uneven p orbitals, which aren't counted, often outweigh it.", "The isomer shift is against a source in Pt, from the density at the nucleus by a straight line that is fitted to the measured shifts of 12 sites. It misses those by nearly a fifth of their range, so the shift isn't given as a value."]}, "run_times": {"this_property": ["r²SCAN+rVV10 single point with electric field gradients (8 atoms, 96 k-points): 46 s on 4 vCPUs (Intel Xeon).", "r²SCAN+rVV10 single point (8 atoms, 96 k-points): 25 s on 4 vCPUs (AMD EPYC).", "Together these used 4.7 vCPU-minutes."]}}